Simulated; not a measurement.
{"step": "SiHCl3* → SiHCl2* + Cl*", "face": "IrSi(011)", "about": "Part of a network of reactions for the thermal atomic layer deposition of IrSi on itself. The slab was cut from the crystal at rev-vdW-DF2's lattice (a = 5.556, b = 3.295, c = 6.265 Å), and is 7.4 Å thick, with its lowest 50% of atoms held and Si outermost. In rev-vdW-DF2 it had the lowest surface energy, by only 1 to 3%, of 38 endings of 9 low-index faces that aren't polar, each in its smallest cell, at chemical potentials midway between those of the film's equilibria with its two neighbouring solids. In rev-vdW-DF2's tests of this slab with Cl, CO and an adatom, a finer k-mesh than the energies' moved an energy of adsorption by up to 0.03 eV (1.6%), and more held layers by 0.07 eV (4.1%), where the percentages are of those energies' mean size.", "method": "Plane-wave PAW DFT in our DFT code. rev-vdW-DF2 made the structures and vibrations, from starts that learned potentials proposed, and r²SCAN+rVV10, optB88-vdW and RPBE are single points on those structures. optB88-vdW is close kin to rev-vdW-DF2, so their agreement shows little, and RPBE has no dispersion, so it binds large fragments too weakly. A star marks what is adsorbed. Each fragment is alone in its cell on a clean face, where a film that grows is crowded and rough. Energies are electronic, with no zero-point energy unless they say so. The slab is Ir48Si48, with its lowest 48 atoms held, in a cell of 1.57 nm² by 25 Å, with a dipole correction. Its k-mesh is 2×2 shifted for structures and 2×2 shifted for energies, which are extrapolated from a Gaussian smearing of 0.2 eV. Each energy had a search for lower electronic states. rev-vdW-DF2's also tested for a magnet, and the other methods have spin only where it found one. Wavenumbers are with the slab held still, so by the reduced mass the stretch of a bond to one of its atoms is too low, by up to about half where that atom is much the lighter. Reactants and products are each at their lowest found, and apart, from runs that aren't among those timed here. For a metal complex that any cycle doses, a whole silane, H2, O2, O3 and N2O, that is only among the forms in which it lands from the gas. Free molecules and solids were relaxed in rev-vdW-DF2 too, in cells and meshes of their own, and each method has one cutoff for them and the slab. Atoms count as bonded within 1.22 times the sum of their covalent radii plus 0.1 Å, and hollows of different stacking aren't told apart.", "search": "The learned potential PET-MAD began 36 scans and 80 guesses with the bonds half made, and refined the lowest. Another learned potential climbed from 32 copies of the lowest tops. DFT tried 3 of the lowest paths, and a lower one may exist. Moves between sites and conformers are taken to be faster than the step. One calculator jumped between all these structures, which is the likely cause of any warning on its trajectory's energy.", "known_errors": ["Against 15 barriers of small molecules on Ru, Rh, Ir and NiAl, derived from measurements (three are those of functionals that match molecular beams, one of them RPBE), the mean absolute error was 0.41 eV (46% of the mean size) in rev-vdW-DF2, 0.50 (55%) in r²SCAN+rVV10, 0.35 (39%) in optB88-vdW and 0.16 (18%) in RPBE. On average rev-vdW-DF2 put the 7 from the gas 0.56 eV (77%) too low, the 5 splittings on the surface 0.29 eV (31%) too low and the 3 recombinations 0.28 eV (22%) too high. In rev-vdW-DF2, 29 differences between them of over 0.2 eV (0.87 on average) were 58% off, and 86% had the right sign. So rev-vdW-DF2 missed our pass mark (0.2 eV and 25%, with differences under 50% off and 85% right in sign). RPBE met it. Trends between faces are barely tested. No measured case had a halogen, a precursor or a large ligand, or was on Mo or a silicide.", "A random 162 steps were searched again on PET-MAD alone, about three times as hard and from another seed. In rev-vdW-DF2 its top was over 0.1 eV lower (about 14% of a typical barrier) in 24, and that much higher in 11. Only 10 of the lower ones were converged saddles that lead to the products, and those were at most 0.5 eV lower.", "As a test of the program alone, VASP made r²SCAN+rVV10 single points on the same structures for 1099 steps of smaller fragments without spin. Its barriers differed from our DFT code's by a mean 0.004 eV (0.6% of their mean size), and by at most 0.03."], "outcome": "On the lowest proposed path DFT couldn't converge this step's saddle, so the barrier is only an estimate, which may be too high or too low. The top is no stationary point: DFT relaxed it with its reacting coordinates held where PET-MAD's path was highest, and with springs on any other bond within the adsorbate that was about to part. Its distances from the slab were held too, as a first relaxation slid away from that point or was otherwise unsound. ", "reaction_energy_eV": {"rev-vdW-DF2": -1.78, "r²SCAN+rVV10": -2.07, "optB88-vdW": -1.59, "RPBE": -1.5, "range": "0.57 eV, 33% of their mean size (0.48 eV without RPBE)", "signs": "agree"}, "in_rev-vdW-DF2": {"apart": {"SiHCl3*": "no bond to the slab", "Cl*": "Cl to 1 Si", "SiHCl2*": "Si to 2 Ir; H to 1 Ir; Cl to 1 Si"}, "at_the_top": {"bonds_to_the_slab_Å": {"Cl4–Si(s)": [2.64]}, "own_bonds_Å": {"Cl1–Si2": 2.04, "Si2–H3": 1.51, "Si2–Cl4": 2.1, "Si2–Cl5": 2.03}, "bader_charge_e": -0.01, "bader_charges_e": {"Cl1": -0.73, "Si2": 2.72, "H3": -0.57, "Cl4": -0.71, "Cl5": -0.72}, "work_function_eV": {"clean": 4.95, "with_it": 4.71}, "largest_move_of_a_slab_atom_Å": 0.04, "wavenumbers_cm-1": "12i 19 27 36 59 97 157 166 231 424 527 584 677 698 1937", "structure_Å": "Cl1 0.00 0.00 3.40; Si2 -1.90 0.40 2.80; H3 -2.18 -0.17 1.43; Cl4 -2.09 2.49 2.62; Cl5 -3.28 -0.22 4.16; Si(s) -2.47 2.64 0.01"}}, "notes": ["SiHCl3* is taken as it lands from the gas, with no full bond from its Si to the slab. A form with one may be much lower, and may be the one in which it lands on another face.", "In RPBE the reactant lies above the free molecule at this structure, so that method's rates here mean little."], "run_times": ["a search for a fragment's poses with the learned potential PET-MAD (101 atoms): 462 s on 16 vCPUs (AMD EPYC).", "a search for a step's saddles with the learned potential PET-MAD (101 atoms): 2,416 s on 16 vCPUs (AMD EPYC).", "rev-vdW-DF2 search for a saddle and its ends in our DFT code, with the learned potential PET-MAD choosing the steps (101 atoms): 2,710 s on 16 vCPUs (AMD EPYC).", "rev-vdW-DF2 relaxation of a slab in our DFT code (96 atoms): 55 s on 16 vCPUs (AMD EPYC).", "rev-vdW-DF2 single point on a slab in our DFT code, with a search for lower electronic states, 3 runs (96 to 101 atoms): 29 to 290 s each on 16 vCPUs (AMD EPYC).", "r²SCAN+rVV10 single point on a slab in our DFT code, with a search for lower electronic states, 2 runs (96 to 101 atoms): 116 to 136 s each on 16 vCPUs (AMD EPYC).", "optB88-vdW single point on a slab in our DFT code, with a search for lower electronic states, 2 runs (96 to 101 atoms): 31 to 42 s each on 16 vCPUs (AMD EPYC).", "RPBE single point on a slab in our DFT code, with a search for lower electronic states, 2 runs (96 to 101 atoms): 21 to 26 s each on 16 vCPUs (AMD EPYC).", "searches for saddles and their ends with a learned potential, and not DFT (101 atoms): 24 s on one shared H100.", "rev-vdW-DF2 relaxation of a held top in our DFT code, with the learned potential PET-MAD choosing the steps (101 atoms): 106 s on 16 vCPUs (Intel Xeon).", "rev-vdW-DF2 force constants of an adsorbate by finite differences in our DFT code (101 atoms): 1,835 s on 16 vCPUs (Intel Xeon)."]}